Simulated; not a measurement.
{"formula": "SrNi2Si2", "space_group": "Cmcm", "property": "surface energy and work function", "of": {"face": "(1 1 2)", "termination": "Si, with Sr at 0.52 Å beneath it as cut"}, "method": {"name": "r²SCAN on a slab", "program": "dft", "known_error": "In our r²SCAN tests, work functions were 0.2 eV too low on average and up to 0.7 (37 faces of 16 crystals), and five elements' mean surface energies within 21% of measurement; compounds' are untested."}, "notes": ["The slab has no spin, so any moment that Ni would take up at the face is left out.", "The surface stress is rough: in our test on one face of a metal, it went from 0.8 to 1.9 N/m with the mesh and the thickness.", "The slab is bare and stoichiometric. A learned potential (PET-OMat) chose its cut and starting positions, from which r²SCAN relaxed it. A reconstruction may have been missed, and no other thickness was tried."], "values": {"surface_energy_J_per_m2": 1.16, "work_function_eV": 4.03, "tensile_surface_stress_averaged_over_directions_N_per_m": 0.6, "outer_atoms_move_out_from_slab_middle_A": {"Si": -0.12}}, "structure": {"cell": {"a": 6.401, "b": 5.305, "c": 10.607}, "sites": [["Sr", "4c", 0, 0.2061, 0.25], ["Ni", "8e", 0.2052, 0, 0], ["Si", "8f", 0, 0.31, 0.573]], "relaxed_in": "r²SCAN", "starting_structure": "a calculated one from the Open Quantum Materials Database", "slab": {"atoms": 40, "thickness_A": 12.9, "surface_cell": {"a": 4.16, "b": 13.48, "gamma": 83.4}}}, "ground_state": {"method": "r²SCAN", "program": "dft", "energy_above_hull_meV_per_atom": 0, "magnetic_order": "none"}, "notes_on_the_results": {"notes": ["The cut breaks 14.4 Sr–Ni (3.15 to 3.61 Å), 7.2 Ni–Si (2.27 Å), 7.2 Sr–Si (3.18 to 3.32 Å), 3.6 Ni–Ni (2.71 Å) and 3.6 Si–Si (2.54 Å) bonds per nm², besides 10.8 Sr–Si (3.47 to 3.71 Å) contacts, for the two new faces together."]}, "run_times": {"this_property": ["The learned potential PET-OMat, first guess at the structure, which DFT may not use (10 atoms): 8 s on 4 vCPUs (Intel Xeon).", "The learned potential PET-OMat, screening and relaxations of candidate slabs, 3 runs (at most 112 atoms): from 55 s (1 face) to 6.5 min (13 faces) on 16 vCPUs, summing to 8.8 min.", "r²SCAN relaxation in a fixed cell, 4 runs (cell with vacuum): from 11 s (10 atoms, 81 k-points, 4 steps) to 47 s (40 atoms, 27 k-points, 6 steps) on 16 vCPUs (AMD EPYC), summing to 1.9 min.", "r²SCAN single point, 8 runs: from 12 s (10 atoms, 1,183 k-points) to 88 s (40 atoms, 65 k-points, cell with vacuum) on 16 vCPUs, summing to 4.3 min.", "Together these used 4.0 vCPU-hours.", "These runs were for 4 cuts of its faces together."]}}